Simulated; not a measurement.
{"material": "amorphous SiO₂/largely crystalline HfO₂ with an oxide layer of 75% Na and 25% Tb", "family": "dipole layers between amorphous silica and largely crystalline hafnia", "design": {"dopant": "Na", "codopant": "Tb", "share": 25}, "added_cations_1e14_per_cm2": {"Na": 5.44, "Tb": 1.81}, "method": "Learned potentials made this structure. NEP89 quenched the two films, and PET-MAD relaxed them, and then, with every mass set to 25 u, melted the middle of the stack at 5000 K, held it at 3200 K for 4.5 ps, cooled it to 1400 K in 9 ps and then to 100 K, and relaxed it. r²SCAN in our DFT code at 500 eV (PAW, Γ point, dipole correction) then relaxed it for up to 12 steps, towards 0.12 eV/Å. Atoms tagged 0 stayed where the potentials put them, and those tagged 2 moved as one body. The undoped stacks' and crystalline oxides' values were calculated beforehand in our DFT code, with the same PAW files. A threshold shift is the vacuum step of a blank, which is the same stack with a layer of HfO₂, less this stack's. The learned potential is poor for open 4f shells, so it melted Y in place of Tb, and only the DFT relaxation tells the two apart. There Tb is trivalent, with its 4f electrons held in the core, so their levels are left out of the gap.", "check_against_measurements": "This method missed its check: for six elements, differences between mean shifts were 0.32 V off, where 0.25 was allowed and predicting no change gives 0.44. That supports a large change's direction, and not its size. The other quantities are unchecked. No measured shift was compared for Na. No measured shift was compared for Tb.", "limits": "There is no silicon channel, gate metal or fixed charge, and the layer was put at the interface by hand. The potentials have no explicit long-range electrostatics. PET-MAD's energies favour large dipoles more than r²SCAN's do, so it probably exaggerates differences between layers. The slab's free faces can set its gap. The melt's height is fixed by an assumed volume for each oxide, which the added thickness mostly repeats.", "note": "This is one small glass. Its step scatters from glass to glass by 0.6 to 1.2 V, depending on the layer, so only the mean of many is a prediction. A state's shares are as our DFT code divides it among the atoms, and another division would give other shares.", "caution": "Some of these results are doubtful; see the notes after them.", "zero_of_the_shifts": "The blank only adds HfO₂ to HfO₂, which should shift nothing, yet its vacuum step lies 0.26 ± 0.05 V from that of the stack with no layer, for an unknown cause. So the zero of these shifts is unsure by about that much, and those from the blank were mostly more negative than the measured ones.", "threshold_shift_of_all_cells_V": {"mean": -1.317, "standard_error": 0.083, "cells": 126, "mean_from_the_stack_with_no_layer": -1.059}, "r2SCAN": {"vacuum_step_hafnia_less_silica_eV": 2.243, "slab_gap_eV": 2.098, "highest_filled_state_shares": {"Si": 0.0, "O": 0.95, "Hf": 0.04, "Na": 0.0, "Tb": 0.0}, "lowest_empty_state_shares": {"Si": 0.25, "O": 0.68, "Hf": 0.0, "Na": 0.07, "Tb": 0.0}, "threshold_shift_V": -3.639, "largest_force_left_eV_per_angstrom": 0.103, "dopants": {"Na": {"effective_coordination_number": 4.06, "oxygen_bond_angstrom": 2.354, "share_of_its_oxygens_on_Si": 0.61, "share_of_its_oxygens_on_Hf": 0.48}, "Tb": {"effective_coordination_number": 4.62, "oxygen_bond_angstrom": 2.241, "share_of_its_oxygens_on_Si": 0.22, "share_of_its_oxygens_on_Hf": 0.78}}, "Si_O_Si_bridges": 45, "oxygens_on_one_Si": 6, "O_O_bonds": 0}, "structure_from_the_learned_potentials": {"cell_angstrom": [10.5, 10.5, 28.0], "elements": "Si O O Si O O O O O O O O O O Si O O O O Si O Si O Si O O O Si O O Si O Si Si O O O O O Si O O Si Si Si Si Si O O O O O O Si Si O O O Si Si Si Si O O O O O O Si Si O O O O Hf O O Hf Hf O O Hf O O O O O Hf Hf O O Hf Hf O O Hf O O O O O Hf O O O Hf Hf Hf O O Hf O O O Hf O O O O O O O O Hf O Hf Hf Hf Hf O O O O O O O O Hf Hf Hf Hf O O O Na Na Na O O Na O Tb O Na Na O O Tb", "tags": "10011111001101001000000010101101100110010001010000011001001111001111100122122122222111111222112121112121222112121222112211221121211122121222111111111111111111", "positions_angstrom": [[5.74, 5.207, 9.706], [6.033, 1.217, 6.124], [3.886, 8.082, 8.44], [3.408, 5.072, 11.44], [1.133, 2.003, 11.557], [10.368, 6.801, 11.566], [10.42, 0.577, 9.409], [6.879, 4.054, 10.041], [4.447, 2.524, 7.851], [1.002, 2.716, 5.087], [3.207, 3.696, 12.256], [8.067, 2.124, 11.349], [8.086, 0.843, 7.81], [1.376, 7.746, 9.515], [3.244, 1.565, 8.38], [6.092, 9.52, 7.656], [2.065, 5.565, 10.777], [9.304, 9.105, 7.859], [6.905, 5.936, 5.853], [1.547, 9.244, 5.691], [5.449, 5.414, 8.103], [9.769, 4.477, 8.32], [0.288, 3.91, 7.22], [2.596, 6.413, 5.814], [7.472, 10.499, 12.909], [10.462, 9.365, 5.412], [8.083, 10.228, 10.176], [6.982, 0.121, 6.826], [4.114, 6.311, 12.199], [4.379, 4.554, 10.235], [2.14, 1.703, 5.702], [8.961, 4.629, 11.759], [9.918, 5.647, 12.732], [4.805, 9.402, 8.627], [7.857, 9.764, 5.758], [9.1, 3.344, 9.265], [6.398, 7.827, 12.809], [8.753, 5.523, 7.63], [1.642, 5.239, 5.216], [2.38, 2.338, 12.588], [5.622, 3.816, 5.952], [9.032, 7.354, 5.795], [8.516, 5.862, 6.066], [8.294, 0.499, 11.682], [4.952, 2.414, 6.3], [0.614, 0.585, 10.93], [9.152, 8.893, 6.224], [4.192, 6.049, 5.795], [2.104, 0.169, 5.15], [2.278, 7.878, 5.109], [9.487, 4.816, 5.205], [3.19, 1.698, 9.959], [1.954, 10.127, 10.869], [5.515, 5.344, 6.467], [2.284, 7.912, 8.191], [4.675, 9.86, 10.304], [2.138, 6.531, 7.369], [2.01, 1.713, 7.338], [9.031, 10.4, 8.861], [3.447, 0.32, 10.884], [0.818, 6.432, 10.31], [8.326, 3.603, 10.73], [3.814, 0.082, 8.218], [1.738, 9.137, 7.295], [0.03, 5.461, 9.317], [9.904, 0.117, 11.903], [6.148, 6.497, 10.564], [3.557, 1.097, 12.326], [5.777, 6.501, 12.231], [0.465, 4.179, 5.63], [3.65, 2.209, 5.353], [6.246, 5.111, 12.932], [7.271, 10.047, 22.846], [2.023, 3.036, 22.864], [7.375, 8.157, 18.736], [2.023, 10.041, 22.852], [4.466, 6.533, 22.913], [1.919, 8.419, 18.706], [5.896, 3.036, 21.372], [9.71, 3.04, 22.91], [7.27, 3.044, 22.84], [0.65, 10.042, 21.38], [9.712, 6.543, 22.904], [0.562, 8.484, 17.23], [1.539, 6.295, 15.588], [8.663, 1.516, 17.264], [3.315, 2.847, 18.909], [5.637, 4.642, 14.866], [7.238, 4.922, 18.514], [2.023, 6.543, 22.862], [4.467, 3.031, 22.908], [0.652, 3.043, 21.389], [2.273, 4.595, 18.799], [3.746, 5.456, 17.839], [10.036, 4.791, 21.094], [4.836, 9.822, 17.402], [2.059, 8.289, 20.9], [0.75, 10.071, 19.272], [6.025, 9.985, 19.261], [0.698, 4.818, 13.189], [7.307, 8.291, 20.895], [1.466, 4.281, 15.004], [10.034, 8.292, 21.088], [3.626, 4.613, 15.187], [2.062, 4.794, 20.907], [8.565, 8.292, 22.477], [3.315, 1.284, 22.485], [7.179, 1.191, 18.697], [6.316, 8.496, 17.119], [7.309, 4.799, 20.891], [2.025, 1.357, 18.817], [4.466, 10.034, 22.91], [1.297, 6.518, 19.178], [9.712, 10.042, 22.903], [8.562, 1.291, 22.474], [7.306, 1.292, 20.888], [10.037, 4.002, 15.602], [3.416, 8.146, 17.367], [10.035, 1.294, 21.09], [4.779, 1.284, 21.089], [1.552, 3.903, 17.05], [6.52, 4.608, 16.673], [4.784, 4.788, 21.097], [3.315, 8.283, 22.486], [8.997, 4.145, 18.425], [3.488, 6.497, 16.199], [8.562, 4.791, 22.477], [9.865, 10.139, 17.309], [5.897, 10.037, 21.378], [0.732, 3.006, 19.282], [5.705, 2.767, 14.475], [8.527, 9.894, 18.739], [2.059, 1.296, 20.9], [4.783, 8.285, 21.095], [5.183, 6.783, 15.172], [7.272, 6.542, 22.856], [6.423, 3.062, 19.182], [0.653, 6.542, 21.385], [5.902, 6.538, 21.383], [3.318, 4.784, 22.49], [10.139, 3.04, 17.339], [8.878, 9.081, 15.854], [6.219, 6.555, 19.305], [2.008, 2.397, 14.127], [4.049, 1.301, 14.734], [8.693, 8.322, 12.517], [7.273, 1.513, 15.329], [8.457, 6.735, 17.843], [9.207, 6.5, 13.89], [7.079, 2.838, 8.182], [5.821, 1.113, 17.266], [6.45, 8.604, 14.87], [4.862, 9.886, 15.407], [4.854, 3.187, 17.448], [5.698, 2.751, 12.288], [3.224, 10.288, 18.567], [0.766, 1.192, 17.17], [9.852, 6.988, 16.079]]}, "structure_after_r2SCAN": {"cell_angstrom": [10.5, 10.5, 28.0], "elements": "Si O O Si O O O O O O O O O O Si O O O O Si O Si O Si O O O Si O O Si O Si Si O O O O O Si O O Si Si Si Si Si O O O O O O Si Si O O O Si Si Si Si O O O O O O Si Si O O O O Hf O O Hf Hf O O Hf O O O O O Hf Hf O O Hf Hf O O Hf O O O O O Hf O O O Hf Hf Hf O O Hf O O O Hf O O O O O O O O Hf O Hf Hf Hf Hf O O O O O O O O Hf Hf Hf Hf O O O Na Na Na O O Na O Tb O Na Na O O Tb", "tags": "10011111001101001000000010101101100110010001010000011001001111001111100122122122222111111222112121112121222112121222112211221121211122121222111111111111111111", "positions_angstrom": [[5.686, 5.016, 9.691], [6.033, 1.217, 6.124], [3.886, 8.082, 8.44], [3.373, 4.901, 11.415], [1.112, 1.903, 11.446], [10.376, 6.69, 11.594], [10.396, 0.558, 9.355], [6.793, 3.809, 9.893], [4.447, 2.524, 7.851], [1.002, 2.716, 5.087], [3.128, 3.545, 12.245], [8.124, 2.001, 11.244], [8.086, 0.843, 7.81], [1.382, 7.694, 9.515], [3.244, 1.565, 8.38], [6.092, 9.52, 7.656], [2.06, 5.477, 10.752], [9.304, 9.105, 7.859], [6.905, 5.936, 5.853], [1.547, 9.244, 5.691], [5.449, 5.414, 8.103], [9.769, 4.477, 8.32], [0.288, 3.91, 7.22], [2.596, 6.413, 5.814], [7.425, 10.463, 12.827], [10.462, 9.365, 5.412], [8.055, 10.132, 10.119], [6.982, 0.121, 6.826], [4.117, 6.1, 12.183], [4.291, 4.394, 10.155], [2.14, 1.703, 5.702], [8.82, 4.596, 11.586], [9.818, 5.473, 12.648], [4.805, 9.402, 8.627], [7.857, 9.764, 5.758], [9.087, 3.304, 9.176], [6.425, 7.457, 12.89], [8.753, 5.523, 7.63], [1.642, 5.239, 5.216], [2.317, 2.179, 12.543], [5.622, 3.816, 5.952], [9.032, 7.354, 5.795], [8.516, 5.862, 6.066], [8.304, 0.377, 11.619], [4.952, 2.414, 6.3], [0.597, 0.487, 10.862], [9.152, 8.893, 6.224], [4.192, 6.049, 5.795], [2.104, 0.169, 5.15], [2.278, 7.878, 5.109], [9.487, 4.816, 5.205], [3.21, 1.668, 9.955], [1.941, 10.045, 10.725], [5.515, 5.344, 6.467], [2.284, 7.912, 8.191], [4.698, 9.832, 10.278], [2.138, 6.531, 7.369], [2.01, 1.713, 7.338], [9.011, 10.382, 8.848], [3.42, 0.248, 10.828], [0.828, 6.379, 10.334], [8.254, 3.484, 10.626], [3.814, 0.082, 8.218], [1.738, 9.137, 7.295], [0.039, 5.452, 9.292], [9.909, -0.03, 11.832], [6.166, 6.218, 10.614], [3.497, 0.947, 12.29], [5.787, 6.16, 12.276], [0.465, 4.179, 5.63], [3.65, 2.209, 5.353], [6.124, 4.703, 12.91], [6.788, 9.505, 22.76], [1.54, 2.494, 22.778], [6.907, 7.627, 18.7], [1.54, 9.498, 22.765], [3.983, 5.991, 22.826], [1.448, 7.897, 18.627], [5.412, 2.494, 21.286], [9.227, 2.498, 22.824], [6.787, 2.501, 22.754], [0.167, 9.499, 21.294], [9.229, 6.001, 22.817], [0.139, 8.013, 17.106], [1.21, 5.815, 15.552], [8.235, 1.022, 17.204], [2.849, 2.311, 18.802], [5.286, 4.158, 14.802], [6.798, 4.382, 18.477], [1.54, 6.001, 22.776], [3.983, 2.489, 22.821], [0.169, 2.5, 21.303], [1.839, 4.083, 18.732], [3.341, 4.94, 17.825], [9.552, 4.248, 21.008], [4.35, 9.309, 17.369], [1.576, 7.746, 20.814], [0.247, 9.544, 19.164], [5.547, 9.471, 19.176], [0.511, 4.504, 13.07], [6.824, 7.748, 20.809], [1.1, 3.846, 14.945], [9.551, 7.75, 21.002], [3.288, 4.106, 15.187], [1.579, 4.251, 20.821], [8.082, 7.749, 22.391], [2.832, 0.741, 22.399], [6.717, 0.656, 18.609], [5.769, 7.91, 17.13], [6.826, 4.256, 20.805], [1.555, 0.837, 18.747], [3.983, 9.491, 22.824], [0.821, 5.989, 19.048], [9.229, 9.499, 22.817], [8.079, 0.749, 22.388], [6.823, 0.749, 20.802], [9.668, 3.45, 15.423], [2.967, 7.618, 17.327], [9.551, 0.752, 21.004], [4.296, 0.742, 21.002], [1.105, 3.45, 16.969], [6.094, 4.115, 16.609], [4.301, 4.245, 21.011], [2.832, 7.741, 22.4], [8.591, 3.723, 18.232], [3.146, 5.983, 16.183], [8.079, 4.248, 22.391], [9.424, 9.654, 17.244], [5.413, 9.495, 21.291], [0.251, 2.467, 19.172], [5.395, 2.298, 14.382], [8.043, 9.375, 18.622], [1.576, 0.754, 20.814], [4.3, 7.742, 21.008], [4.811, 6.267, 15.072], [6.789, 6.0, 22.77], [5.988, 2.535, 19.076], [0.17, 5.999, 21.299], [5.418, 5.995, 21.296], [2.835, 4.242, 22.404], [9.715, 2.542, 17.218], [8.431, 8.609, 15.727], [5.765, 6.006, 19.219], [1.816, 2.065, 14.029], [3.767, 0.832, 14.723], [8.683, 8.371, 13.199], [6.962, 1.028, 15.219], [8.016, 6.279, 17.777], [9.089, 6.224, 13.844], [7.233, 2.929, 7.917], [5.38, 0.584, 17.161], [6.07, 8.077, 14.976], [4.408, 9.347, 15.362], [4.407, 2.68, 17.352], [5.79, 2.283, 12.277], [2.735, 9.752, 18.508], [0.333, 0.684, 17.058], [9.492, 6.455, 16.097]]}, "notes_on_the_results": {"known_limit": "Where our DFT code holds a lanthanide's 4f shell in the core, it uses pslibrary's PAW files with an added f projector. That projector was set by agreement with VASP, so a repeat in VASP isn't wholly independent. "}, "run_times": ["melt and quench of 2 cells with the learned potential PET-MAD, 64 runs (158 atoms): 2,491 to 6,196 s each on 4 vCPUs (AMD EPYC, Intel Xeon).", "r²SCAN relaxation in our DFT code, 127 runs (158 atoms): 100 to 1,220 s each on 16 vCPUs (AMD EPYC, Intel Xeon).", "HSE06 single point in our DFT code, 4 runs (158 atoms): 748 to 918 s each on 16 vCPUs (Intel Xeon)."]}